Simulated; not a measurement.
{"formula": "Tl2AgNp3O12", "space_group": "R-3m", "property": "band gap", "method": {"name": "HSE06, without phonons or spin–orbit coupling, but for the values that name the coupling", "program": "dft", "known_error": "In our three tests on gaps that end in an empty f level, HSE06 without spin–orbit coupling lay 0 to 1.1 eV above the measured optical gap."}, "notes": ["HSE06's band edges were sought on its k-mesh, at points where the ground state's bands lie at or near their edges, and where its own levels pointed to a narrower gap. So a place that symmetry doesn't fix is usually taken from those bands, and is only rough.", "The change that spin–orbit coupling makes to the gap is from HSE06 made self-consistent with it.", "Coordinates of k are in the reciprocal axes of the conventional cell.", "The remaining notes are on the crystal's structure and ground state.", "The ground state's two gaps alone don't show whether spin–orbit coupling has inverted the bands."], "values": {"band_gap_eV": 2.28, "gap_type": "direct", "valence_top_at": "near k = (0, 0, 0.47)", "conduction_bottom_at": "near k = (0, 0, 0.47)", "least_direct_gap_eV": 2.28, "band_gap_with_spin_orbit_eV": 1.98, "least_direct_gap_with_spin_orbit_eV": 1.98}, "structure": {"cell": {"a": 8.021, "c": 16.117}, "sites": [["Tl", "6c", 0, 0, 0.3919], ["Ag", "3a", 0, 0, 0], ["Np", "9d", 0.5, 0, 0.5], ["O", "18h", 0.1267, 0.8733, 0.152], ["O", "18h", 0.1489, 0.8511, 0.7212]], "relaxed_in": "r²SCAN", "starting_structure": "a calculated one from the Alexandria database"}, "ground_state": {"method": "r²SCAN", "program": "dft", "energy_above_hull_meV_per_atom": 80, "band_gap_eV": 0.92, "band_gap_with_spin_orbit_eV": 0.59, "magnetic_order": "none"}, "notes_on_the_results": {"notes": ["The conduction bands are as low at Γ, to within 0.01 eV."]}, "run_times": {"this_property": ["HSE06 single point with band energies, 4 runs (18 atoms): from 41 s (3×3×3 k-mesh, bands at 1 k-point) to 3.0 min (50 k-points, bands at 4 k-points) on 16 vCPUs (Intel Xeon), summing to 8.2 min.", "HSE06+SOC single point with band energies (18 atoms, 50 k-points, bands at 2 k-points): 18 min on 32 vCPUs (Intel Xeon).", "Together these used 12 vCPU-hours."]}}